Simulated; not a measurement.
{"kind": "a ferroelectric domain wall's energy and its barrier to moving", "material": "InN", "phase": "wurtzite (P6₃mc), whose non-polar parent has flat hexagonal layers. That phase is assumed, and needn't be the stable one, nor switch in practice", "condition": "a bulk crystal strained across its polar axis, by +4% in both directions, with c relaxed, as in a film", "wall": "180° wall on (31-40), an IDB* with a kink every 3½ cells, whose step moves those kinks", "method": "Plane-wave PAW DFT at 0 K, with no applied field and no zero-point energy, in our DFT code, whose builds are named with the runs below. The main method is r²SCAN+rVV10, on whose forces the structures were relaxed. The periodic cell has 140 sites and two walls, and is 31 Å long. Its first two vectors are the single domain's, and its third was free, under that domain's own stress, so that the energies are enthalpies. The two domains were joined at a plane and relaxed, from 3 starts. The learned potential PET-MAD then relaxed 15 shaken or shifted copies of one wall, and DFT tried 1 of the other forms that it found. The step is a climbing elastic band of 7 images, on which one wall moves by 0.88 Å to its next like place, everywhere at once. PET-MAD relaxed 4 starting paths, and DFT 1 of them, with steps that the potential proposed. All that was done again in r²SCAN and PBEsol, each from its own relaxed crystal. The values in LDA and HSE06 are single points on the main method's structures, stretched to each one's own lattice, which tend to agree better than separate relaxations would. Our DFT code's energies are on a 3×2×1 k-mesh through Γ, where the relaxations had it shifted, at a cutoff of 540 eV (510 in HSE06). Its search for lower electronic states was on for each of those points. They began as closed shells, and all of the main method's were also tested with spin. A real wall moves far more easily, by small nuclei and with the help of heat.", "numerical_checks": "In a few early wurtzites and PbTiO₃, VASP's wall energies and barriers on the same structures lay within 3% of these. In 19 walls a search three times as wide changed no energy by over 0.1%, and lowered no barrier by over 3.4 mJ/m² (7%). In short cells of 17 wurtzites and PbTiO₃ the RPA's wall energies lay 3 to 14% over r²SCAN's, and its barriers within 9%. In AgI, CuI and CuBr its energies were 25 to 290% higher, and its barriers up to 41%. In nine fluorites its energies lay within 3%, but for the Pbca wall's, which were about 10 mJ/m² (35 to 71%) lower, and its barriers were up to 54% higher. In longer cells GaN's values moved by under 1%, and the energy and barrier of PbTiO₃'s 90° wall by 1.5 and 11%.", "series": ["The 180° wall on (31-40), an IDB* with a kink every 3½ cells, whose step moves those kinks, in bulk InN that is strained across its polar axis, changing the biaxial strain"], "lab_check": "No measured barrier or binding energy was found, nor any directly measured wall energy, so those are unchecked. The main method met five of six marks on walls' structure and gap, which were set beforehand. At GaN's (10-10) wall one domain's Ga layers lie 7.5 pm along c from the other's N layers, against a measured 8 ± 1 (7% less), and the wall expands by 4.7 pm, against 0 ± 4, which is the miss (1.7% of the planes' spacing; Labat et al., doi:10.1021/acsnano.5b03857). That plane is lower than (11-20), as is seen. The gap there is unchanged within 0.4%, where luminescence suggests a fall of 0.55% (arXiv:1607.04036). That met its mark only barely, so small changes of a gap shouldn't be trusted. In GaN with 31% Sc, the steps between facing columns are 2% larger for the metals, and 15% smaller for N, than those imaged in a film that its authors modelled at that share (arXiv:2312.08645).", "doubts": ["Some of these results are doubtful; see the notes after them."], "wall_energy_mJ_per_m2": {"r²SCAN+rVV10": 189.5, "r²SCAN": 177.3, "PBEsol": 173.6, "LDA": 190.3, "HSE06": 174.3}, "barrier_to_one_step_mJ_per_m2": {"r²SCAN+rVV10": 57.8, "r²SCAN": 59.7, "PBEsol": 58.7, "LDA": 61.8, "HSE06": 63.1}, "agreement": "The methods agree on the sign of the wall's energy, and span 9% of the largest value. The methods agree on the sign of the barrier, and span 8% of the largest value.", "frame": "The wall lies in the xy plane, with the domain A above it and B below, and a step moves it upwards, so that B grows. From the non-polar parent, A's cations are shifted against its anions towards +x, and B's towards −x, and at a 90° wall both towards +z as well. A row is a line of atoms along x.", "in_r²SCAN+rVV10": {"single_domain": {"lattice_Å": {"a": 3.679, "c": 5.501}, "tensile_stress_GPa": {"a": 9.0, "c": 0.0}}, "expansion_across_the_wall_pm": 6, "offset_of_A's_cation_lattice_from_B's_along_x_and_y_pm": [58, 0], "rows_across_the_wall": {"columns": "element, height above the wall (Å), shift along x (Å) from the middle of its three anions in the basal plane and the two along c", "rows": ["In -7.2 -0.568", "In -6.9 -0.568", "In -6.3 -0.568", "In -6.0 -0.568", "In -5.4 -0.570", "In -5.2 -0.567", "In -4.6 -0.571", "In -4.3 -0.569", "In -3.7 -0.571", "In -3.4 -0.564", "In -2.8 -0.566", "In -2.5 -0.558", "In -1.9 -0.427", "In -1.6 -0.560", "In -1.0 -0.428", "In -0.7 -0.422", "In -0.1 -0.423", "In 0.1 0.423", "In 0.7 0.422", "In 1.0 0.428", "In 1.6 0.560", "In 1.9 0.427", "In 2.5 0.558", "In 2.8 0.566", "In 3.4 0.564", "In 3.7 0.571", "In 4.3 0.569", "In 4.6 0.571", "In 5.2 0.567", "In 5.4 0.570", "In 6.0 0.567", "In 6.3 0.568", "In 6.9 0.568", "In 7.2 0.568", "In 7.8 0.568"]}, "bonds_and_charges": {"about": "An ion's neighbours are the counter-ions within 1.27 times the mean of its three shortest bonds.", "in_a_domain": {"In": {"ions_by_number_of_neighbours": {"4": 2}, "shortest_mean_longest_bond_Å": [2.182, 2.195, 2.199], "least_and_most_Bader_charge": [1.54, 1.54]}, "N": {"least_and_most_Bader_charge": [-1.54, -1.54]}}, "within_2.9_Å_of_the_wall": {"In": {"ions_by_number_of_neighbours": {"4": 14}, "shortest_mean_longest_bond_Å": [2.172, 2.196, 2.227], "least_and_most_Bader_charge": [1.54, 1.55]}, "N": {"least_and_most_Bader_charge": [-1.55, -1.54]}}, "the_same_at_the_top_of_the_step": {"In": {"ions_by_number_of_neighbours": {"4": 13}, "shortest_mean_longest_bond_Å": [2.161, 2.203, 2.624], "least_and_most_Bader_charge": [1.52, 1.55]}, "N": {"least_and_most_Bader_charge": [-1.56, -1.54]}}}, "step": {"wall's_area_in_the_cell_Å2": 73.0, "images'_energies_meV": [0, 93, 232, 263, 231, 262, 226, 93, 0], "share_of_the_step's_dipole_by_formal_charges": [0.0, 0.12, 0.25, 0.34, 0.5, 0.66, 0.76, 0.88, 1.0], "furthest_move": "N, by 0.53 Å", "order": "The cell's 2 moving rows go one after another."}}, "in_r²SCAN": {"lattice_Å": {"a": 3.689, "c": 5.527}, "tensile_stress_GPa": {"a": 9.0, "c": 0.0}}, "in_PBEsol": {"lattice_Å": {"a": 3.679, "c": 5.519}, "tensile_stress_GPa": {"a": 8.7, "c": 0.0}}, "band_edges": {"about": "On the k-mesh, with the potentials lined up in the middles of the domains.", "r²SCAN+rVV10": {"gap_of_a_single_domain_eV": 0.111, "gap_of_the_cell_with_walls_eV": 0.037, "shifts_of_its_valence_and_conduction_edges_eV": [0.05, -0.03]}, "HSE06": {"gap_of_a_single_domain_eV": 0.495, "gap_of_the_cell_with_walls_eV": 0.504, "shifts_of_its_valence_and_conduction_edges_eV": [0.0, 0.01]}}, "structure_in_r²SCAN+rVV10": {"about": "The atoms within 5.5 Å of the plane where the domains were joined, in Å.", "cell": [[5.501, 0.0, 0.0], [0.0, 13.266, 0.0], [0.0, 7.656, 31.054]], "atoms": ["In 2.459 2.442 -5.484", "N 0.277 2.442 -5.480", "In -0.289 10.094 -5.183", "N 3.029 10.093 -5.185", "In 2.458 -1.133 -4.602", "N 0.278 -1.132 -4.596", "In -0.291 6.524 -4.303", "N 3.028 6.521 -4.302", "In 2.458 8.560 -3.716", "N 0.277 8.563 -3.711", "In -0.289 2.949 -3.414", "N 3.030 2.955 -3.421", "In 2.460 4.992 -2.825", "N 0.279 4.991 -2.831", "In -0.286 -0.621 -2.527", "N 3.033 -0.624 -2.539", "In 2.487 1.415 -1.968", "N 0.260 1.416 -1.957", "In -0.287 9.079 -1.643", "N 3.033 9.074 -1.653", "In 2.487 11.109 -1.078", "N 0.261 11.113 -1.068", "In -0.261 5.529 -0.778", "N 3.013 5.514 -0.775", "In 2.489 7.539 -0.189", "N 0.263 7.551 -0.179", "In 0.260 1.936 0.190", "N 2.486 1.924 0.180", "In 3.010 3.946 0.779", "N -0.264 3.962 0.776", "In 0.262 11.632 1.078", "N 2.488 11.628 1.069", "In 3.036 0.396 1.644", "N -0.283 0.401 1.654", "In 0.262 8.061 1.969", "N 2.488 8.059 1.958", "In 3.035 10.096 2.528", "N -0.284 10.099 2.540", "In 0.289 4.484 2.826", "N 2.470 4.485 2.832", "In 3.037 6.526 3.414", "N -0.282 6.520 3.422", "In 0.291 0.915 3.717", "N 2.472 0.913 3.712", "In 3.039 2.951 4.304", "N -0.280 2.954 4.303", "In 0.291 10.609 4.603", "N 2.471 10.607 4.598", "In 3.038 12.648 5.185", "N -0.280 12.649 5.187", "In 0.290 7.033 5.484", "N 2.472 7.033 5.481"]}, "notes_on_the_results": {"doubts": ["In r²SCAN+rVV10 the filled and empty levels of one structure lie only 0.04 eV apart, so its charges may not be where they are named.", "In LDA the filled and empty levels of one structure lie only 0.04 eV apart, so its charges may not be where they are named.", "In r²SCAN the filled and empty levels of one structure lie only 0.04 eV apart, so its charges may not be where they are named.", "In PBEsol the filled and empty levels of one structure lie only 0.06 eV apart, so its charges may not be where they are named."]}, "run_times": ["r²SCAN+rVV10 relaxation of the unit cell in our DFT code, with starts or steps proposed by the learned potential PET-MAD, and its Berry phases, 2 runs (4 atoms): 31 to 46 s each on 8 vCPUs (AMD EPYC).", "r²SCAN+rVV10 relaxations and elastic bands of a clean wall in our DFT code, with starts or steps proposed by the learned potential PET-MAD (140 atoms): 1,481 s on 16 vCPUs (AMD EPYC).", "r²SCAN+rVV10 single points in our DFT code, with a search for lower electronic states (140 atoms): 648 s on 16 vCPUs (AMD EPYC).", "LDA relaxation of the unit cell in our DFT code, with starts or steps proposed by the learned potential PET-MAD (4 atoms): 38 s on 8 vCPUs (AMD EPYC).", "LDA relaxation of the unit cell in our DFT code, with starts or steps proposed by the learned potential PET-MAD, and its Berry phases (4 atoms): 77 s on 8 vCPUs (AMD EPYC).", "LDA single points in our DFT code, with a search for lower electronic states (140 atoms): 74 s on 16 vCPUs (AMD EPYC).", "HSE06 relaxation of the unit cell in our DFT code, with starts or steps proposed by the learned potential PET-MAD, 2 runs (4 atoms): 29 to 51 s each on 8 vCPUs (AMD EPYC).", "HSE06 single points in our DFT code, with a search for lower electronic states (140 atoms): 64 s on one H200.", "r²SCAN relaxation of the unit cell in our DFT code, with starts or steps proposed by the learned potential PET-MAD, and its Berry phases, 2 runs (4 atoms): 30 to 49 s each on 8 vCPUs (AMD EPYC).", "r²SCAN relaxations and elastic bands of a clean wall in our DFT code, with starts or steps proposed by the learned potential PET-MAD (140 atoms): 1,401 s on 16 vCPUs (Intel Xeon).", "r²SCAN single points in our DFT code, with a search for lower electronic states (140 atoms): 177 s on 16 vCPUs (AMD EPYC).", "PBEsol relaxation of the unit cell in our DFT code, with starts or steps proposed by the learned potential PET-MAD (4 atoms): 35 s on 8 vCPUs (AMD EPYC).", "PBEsol relaxation of the unit cell in our DFT code, with starts or steps proposed by the learned potential PET-MAD, and its Berry phases (4 atoms): 41 s on 8 vCPUs (AMD EPYC).", "PBEsol relaxations and elastic bands of a clean wall in our DFT code, with starts or steps proposed by the learned potential PET-MAD (140 atoms): 1,042 s on 16 vCPUs (AMD EPYC).", "PBEsol single points in our DFT code, with a search for lower electronic states (140 atoms): 73 s on 16 vCPUs (AMD EPYC)."]}